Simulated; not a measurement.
{"title": "A matched pair for the selective deposition of Ru: Ru(EtCp)₂, with no inhibitor, on Ru(0001) and on fluorinated Al₂O₃", "precursor": "Ru(EtCp)₂ [bis(ethylcyclopentadienyl)ruthenium]", "co-reactant": "H₂ [hydrogen]", "series": ["Selective deposition: each precursor, with no inhibitor, on two surfaces. The first is bare Ru(0001), and the second is amorphous Al₂O₃ with 7.2 F per nm²", "Selective deposition: Ru(EtCp)₂ [bis(ethylcyclopentadienyl)ruthenium], with no inhibitor, on two surfaces. The first is bare Ru(0001), and the second is each member in turn"], "method": "Plane-wave PAW DFT, on periodic slabs. Learned potentials quenched any glass and proposed the poses and paths, and r²SCAN+rVV10 refined the lowest, so it gives the structures, bond lengths and charges. The other functionals' energies are single points on those structures, with hybrids only where the slab has a gap. A lower pose or path may exist, and only a few sorts of first reaction were searched.", "known_errors": "Such calculations failed our test of whether they predict a measured selectivity. A kinetic rule, which we fixed beforehand, turned their energies into a call of growth on one surface, on the other, or with no selectivity. It was right for 22 of 50 published cases (44%), where always saying “no selectivity” is right for 25. Of the 25 selective cases it got 6 and had 3 backwards, and it called 9 of the other 25 selective. Where all the functionals agreed it was right for 19 of 38. On 24 further cases it got 11, as does that same guess. This tests the slabs, the energies and that rule together, and says nothing of any one energy's accuracy. The simpler comparisons of rates that are given here weren't tested themselves, and neither they nor the methods' agreement should be read as a forecast of whether or where a film grows. Each surface is one small, ideal patch, which is taken to stay as it is. A rate is that of the most reactive site that was found, however scarce, so a face with few such sites can seem as reactive as one with many. Steps, grain boundaries, dirt, later reactions, the precursor's decomposition in the gas and the growth of nuclei are left out, so a ratio of first steps' rates isn't a film's selectivity. This method's transition states missed our check against measurements: r²SCAN+rVV10 put 18 of 19, mostly of small molecules on silicon and metals, lower against the gas than experiments do, and was off by 0.38 eV on average (76% of their mean size, or 3.7 decades in a rate at 250 °C), and rev-vdW-DF2 by 0.30 eV (59%). A second check judged r²SCAN+rVV10's mean errors by pass marks that we fixed beforehand. Its measurements are mostly of small molecules, and its desorptions mostly of weakly bound ones, near 200 K. The 55 free-energy barriers to desorption from metals were 22% off, mostly too high, which passes, but is no better than guessing one value for all (rev-vdW-DF2 was 30% off, mostly too low, and misses). Without Au and Ag r²SCAN+rVV10's error is 32%, which would miss. The 31 on bare oxides and graphite were 18% off, which passes (rev-vdW-DF2 was 29% off, and misses). The 20 prefactors of desorption were 1.5 decades off, mostly too high, which only just passes, but is no better than guessing one value for all. The 16 free-energy barriers to a first reaction on metals were 26% off, mostly too low, which misses (rev-vdW-DF2 was 26% off, mostly too low, and misses). The 14 free-energy barriers to a layer's decomposition on metals were 51% off, mostly too high, which misses, and is no better than guessing one value for all (rev-vdW-DF2 was 50% off, and misses). The worst was four times too high, in a perfect layer that left its fragments no free site, and 3 more layers gave no value. The 10 chances that a precursor reacts at a collision were 4.2 decades off, too high in 8, which misses, and is no better than guessing one value for all (rev-vdW-DF2 was 4.0 decades off, too high in 8, and misses). About half of those references are our estimates from the dose that saturates a face, whereas the calculation is for its best site. The 12 chances that H₂ or CH₄ reacts at a collision with a metal were 1.6 decades off, too high in 12, which passes (rev-vdW-DF2 was 1.0 decades off, too high in 10, and passes). The 43 full layers' densities were 27% off, which misses. On metals the outcome was right for 42 of 43 molecules that react on heating, and 18 of 27 that leave whole, which misses. Another 5 of its slowest cases hadn't ended. No rate was checked for a precursor of Mo, Ru or Hf, on a native oxide, or for any precursor on a layer. The fluorinated Al₂O₃ slab isn't in its lowest form. The values here count from the slab as it was prepared, unless they say otherwise.", "definitions": "Energies are electronic ones, in eV, with no zero-point term. A binding energy, a top and a reaction energy count from the surface and the molecule apart, and are negative where they lie lower. A reaction's top is its highest saddle, or what stands in for one, and its products may lie higher still. Its barrier is that top above the whole molecule's bound state, as it's given. No barrier was searched between that state and the gas or a path's start, so the desorption barrier is taken as the binding's size. A reaction's values are those of the site where its path was followed, and its product may lie lower at another. A table of the fastest reaction's rates takes each method's own fastest at each temperature. A star marks what is bound to the surface, and ·H a molecule or ligand that has taken up a hydrogen.", "rates": {"about": "Rates are by transition-state theory, from each named method's energies on r²SCAN+rVV10's structures, with a value for each temperature. The spread is the range of the methods' logarithms. rev-vdW-DF2 and optB88-vdW are close kin, so their agreement shows little. Gases are ideal, with their translation, rigid rotation, symmetry number and spin. Calculated vibrations are r²SCAN+rVV10's harmonic ones, of the whole molecule and of the surface's light atoms that it engages. A small imaginary one counts as real, and any under 50 cm⁻¹ is raised to that. Estimated vibrations come from a rule of ours, which turns a gas's rigid motions into soft vibrations and is fitted to calculated ones, so their prefactors are only typical ones. On 919 calculated states, most of them outside that fit, it misses the free energy's thermal part by 12% on average (about 13-fold in a rate at 280 °C), and by far more with bulky ligands, so it's shifted to match a like calculated state where there is one. Every site is taken to cover 0.2 nm², to match the calculated one, to ignore its neighbours and to trap each molecule that strikes it while it's empty. Desorption follows from that by detailed balance. “At once” marks a constant over kT/h, about 10¹³ s⁻¹, where this theory fails and no spread is given. A reaction's rate is how fast an unreacted site is converted for good, if that were its only reaction. A product can fall back until its by-product leaves, or until a further step uses it up, which is assumed to take a second. Only the time that a site spends unreacted is counted, so a rate can exceed that step's. An H atom that splits off an arriving molecule on a metal is assumed not to return. The rate includes the wait for a molecule, so it can't exceed the collisions, and methods that all reach that limit may still differ on the barrier. Tunnelling, other conformers and a weakly bound molecule's free gliding are left out, so the spread isn't the whole error. These are single steps on an ideal face, and not rates of growth.", "celsius": [150, 250, 350], "pressures_Pa": {"precursor": 10, "co-reactant": 100}}, "surfaces": {"Ru(0001)": {"is": "bare Ru(0001)", "work_function_eV": {"r²SCAN+rVV10": 5.15}}, "fluorinated Al₂O₃": {"is": "amorphous Al₂O₃ with 7.2 F per nm²", "note": "This is one patch of 1.1 nm² of one glass, whose sites differ from each other and from other patches'.", "slab's_band_edges_from_the_vacuum_eV": {"r²SCAN+rVV10": {"highest_filled": -8.38, "lowest_empty": -3.87}, "HSE06-D3(BJ)": {"highest_filled": -9.28, "lowest_empty": -3.71}}}}, "precursor_on_the_clean_surfaces": {"Ru(0001)": {"cell": "1.01 nm², 64 atoms before the gas, 3×3 k-points and 510 eV", "doubts": ["Some of these results are doubtful; see the notes after them."], "whole_molecule": {"held_by": "3 bonds between its Ru and the face's Ru and 5 bonds between its C and the face's Ru", "shortest_distances_Å": {"its Ru to the face's Ru": 2.56, "its C to the face's Ru": 2.14}, "its_most_stretched_bond": "Ru–C, by 114%", "bader_charge_of_the_bound_molecule_e": -0.38, "binding_energy_eV": {"r²SCAN+rVV10": -3.15, "rev-vdW-DF2": -2.7, "optB88-vdW": -2.62, "spread": "0.53 eV (17%)"}, "vibrations": "calculated", "desorption": {"log10_prefactor_per_second_at_250_C": 18.1, "log10_rate_constant_per_second": {"r²SCAN+rVV10": [-20.3, -13.0, -8.0], "rev-vdW-DF2": [-15.0, -8.6, -4.3], "optB88-vdW": [-14.0, -7.9, -3.7], "spread": [6.3, 5.1, 4.3]}}}, "fastest_reaction_by_r²SCAN+rVV10_at_250_C": {"equation": "Ru(EtCp)₂ → C₁₄H₁₇Ru* + H*, by C–H scission", "doubts": ["Its top is the highest structure on the lowest way through all that DFT's search calculated, and may be no true saddle.", "Some of these results are doubtful; see the notes after them."], "sort": "scission of one of its C–H bonds", "lengths_at_its_top_Å": {"C–H, parting": 1.44}, "bader_charge_of_the_gas's_atoms_at_its_end_e": -0.59, "barrier_eV": {"r²SCAN+rVV10": 0.21, "rev-vdW-DF2": 0.18, "optB88-vdW": 0.22, "spread": "0.04 eV (19%)"}, "reaction_energy_eV": {"r²SCAN+rVV10": -3.94, "rev-vdW-DF2": -3.44, "optB88-vdW": -3.31, "spread": "0.63 eV (16%)"}, "vibrations": "calculated", "log10_prefactor_per_second_at_250_C": 13.0, "notes_on_the_results": {"doubts": ["An approximate top stands in for its transition state, so its rate is rough.", "On its path the molecule comes near its periodic image, so the values include that contact."]}}, "log10_rate_of_the_fastest_reaction_per_site_per_second": {"r²SCAN+rVV10": [4.2, 4.1, 4.1], "rev-vdW-DF2": [4.2, 4.1, 4.1], "optB88-vdW": [4.2, 4.1, 4.1], "spread": [0.0, 0.0, 0.0]}, "other_reactions": [{"equation": "Ru(EtCp)₂ → Ru(EtCp)* + EtCp*", "no_result": "DFT followed it, but its top, its product or its rate was unsound, so its values are left out. As calculated it wasn't clearly faster than those that are given, though it might be."}], "notes_on_the_results": {"doubts": ["The bound molecule comes within 2.3 Å of its periodic image, so its energy includes that contact.", "The bound molecule has a bond far longer than in the gas (Ru–C, by 114%), so it's only loosely called whole. Its binding, and the barriers that count from it, are those of a molecule that has already opened or partly come apart."]}}, "fluorinated Al₂O₃": {"cell": "1.11 nm², 103 atoms before the gas, 1×1 k-points and 570 eV", "whole_molecule": {"held_by": "1 bond between its C and the face's Al", "shortest_distances_Å": {"its C to the face's Al": 2.38}, "bader_charge_of_the_bound_molecule_e": 0.06, "binding_energy_eV": {"r²SCAN+rVV10": -1.27, "rev-vdW-DF2": -1.14, "optB88-vdW": -1.41, "HSE06-D3(BJ)": -1.38, "ωB97M-V": -1.31, "spread": "0.27 eV (21%)"}, "vibrations": "calculated", "desorption": {"log10_prefactor_per_second_at_250_C": 17.6, "log10_rate_constant_per_second": {"r²SCAN+rVV10": [3.9, 6.6, 8.3], "rev-vdW-DF2": [5.4, 7.7, 9.3], "optB88-vdW": [2.2, 5.2, 7.2], "HSE06-D3(BJ)": [2.6, 5.5, 7.4], "ωB97M-V": [3.4, 6.1, 8.0], "spread": [3.2, 2.5, 2.1]}}}, "fastest_reaction_by_r²SCAN+rVV10_at_250_C": {"equation": "Ru(EtCp)₂ → Ru(EtCp)* + EtCp*", "doubts": ["Some of these results are doubtful; see the notes after them."], "sort": "scission of its Ru–EtCp bond", "lengths_at_its_top_Å": {"Ru–C, parting": 4.16, "Ru–F, forming": 2.7, "C–Al, forming": 2.03}, "bader_charge_of_the_gas's_atoms_at_its_end_e": 0.06, "barrier_eV": {"r²SCAN+rVV10": 3.51, "rev-vdW-DF2": 3.51, "optB88-vdW": 3.24, "HSE06-D3(BJ)": 3.54, "ωB97M-V": 3.49, "spread": "0.30 eV (9%)"}, "reaction_energy_eV": {"r²SCAN+rVV10": 1.83, "rev-vdW-DF2": 2.03, "optB88-vdW": 1.55, "HSE06-D3(BJ)": 1.75, "ωB97M-V": 1.73, "spread": "0.48 eV (26%)"}, "vibrations": "calculated and estimated", "log10_prefactor_per_second_at_250_C": 12.9, "notes_on_the_results": {"doubts": ["By r²SCAN+rVV10 at 250 °C its product mostly falls back, so its rate rests on the assumed further step, and would be higher if that is quicker.", "Its top has no imaginary vibration among the atoms that were moved, so it's very flat, or needs more of the face to move.", "Its saddle is very loose, or another motion's.", "On its path the molecule comes near its periodic image, so the values include that contact."]}}, "log10_rate_of_the_fastest_reaction_per_site_per_second": {"r²SCAN+rVV10": [-37.4, -32.6, -29.6], "rev-vdW-DF2": [-39.4, -34.6, -31.2], "optB88-vdW": [-35.6, -29.9, -27.3], "HSE06-D3(BJ)": [-37.7, -31.9, -29.0], "ωB97M-V": [-36.7, -31.6, -28.8], "spread": [3.8, 4.7, 3.9]}}}, "co_reactant_on_the_clean_surface": {"Ru(0001)": {"cell": "1.01 nm², 64 atoms before the gas, 3×3 k-points and 510 eV", "doubts": ["Some of these results are doubtful; see the notes after them."], "whole_molecule": {"held_by": "2 bonds between its H and the face's Ru", "shortest_distances_Å": {"its H to the face's Ru": 1.7}, "its_most_stretched_bond": "H–H, by 28%", "bader_charge_of_the_bound_molecule_e": -0.07, "binding_energy_eV": {"r²SCAN+rVV10": -0.68, "rev-vdW-DF2": -0.51, "optB88-vdW": -0.43, "spread": "0.25 eV (37%)"}, "vibrations": "calculated", "desorption": {"log10_prefactor_per_second_at_250_C": 14.7, "log10_rate_constant_per_second": {"r²SCAN+rVV10": [7.1, 8.5, 9.5], "rev-vdW-DF2": [9.1, 10.2, 10.9], "optB88-vdW": [10.1, 11.0, 11.6], "spread": [3.0, 2.5, 2.1]}}}, "fastest_reaction_by_r²SCAN+rVV10_at_250_C": {"equation": "H₂ → H* + H*", "doubts": ["Some of these results are doubtful; see the notes after them."], "sort": "scission of its H–H bond", "lengths_at_its_top_Å": {"H–H, parting": 1.17}, "bader_charge_of_the_gas's_atoms_at_its_end_e": -0.56, "barrier_eV": {"r²SCAN+rVV10": 0.02, "rev-vdW-DF2": 0.03, "optB88-vdW": 0.04, "spread": "0.02 eV"}, "top_eV": {"r²SCAN+rVV10": -0.66, "rev-vdW-DF2": -0.48, "optB88-vdW": -0.38, "spread": "0.28 eV (42%)"}, "reaction_energy_eV": {"r²SCAN+rVV10": -1.38, "rev-vdW-DF2": -1.17, "optB88-vdW": -1.04, "spread": "0.34 eV (25%)"}, "vibrations": "calculated", "notes_on_the_results": {"doubts": ["By r²SCAN+rVV10 at 250 °C its H could return within a second, so its rate holds only if that H is carried off."]}}, "log10_rate_of_the_fastest_reaction_per_site_per_second": {"r²SCAN+rVV10": [6.3, 6.2, 6.2], "rev-vdW-DF2": [6.3, 6.2, 6.2], "optB88-vdW": [6.3, 6.2, 6.2], "spread": [0.0, 0.0, 0.0]}, "notes_on_the_results": {"doubts": ["The bound molecule has a bond far longer than in the gas (H–H, by 28%), so it's only loosely called whole."]}}}, "comparison": {"about": "These are calculated steps on ideal slabs, and no forecast of whether or where a film grows, even where the methods agree. A rule that we built on such steps called 22 of 50 published cases of selective deposition rightly (44%), where always saying “no selectivity” gets 25. What follows comes from the same states as the rates above. The precursor's uptake is how often an empty site gains it for at least a second. Where the bound molecule stays that long, every collision is assumed to count, less any that a calculated saddle before that state turns back. Otherwise it's the collisions times the chance of its likeliest reaction that leaves its central atom there. It has a range where a product can fall back or carry that atom off, or where the whole molecule, if it ignored its neighbours, would fill most sites but leaves within a second, as the further step that uses that state up takes a second or no time. Where r²SCAN+rVV10 has a by-product leave within that second, its calculated exit is the further step, and gives no range.", "log10_of_the_precursor's_uptake_on_Ru(0001)_over_that_on_fluorinated Al₂O₃": {"r²SCAN+rVV10": ["0.0 to 41.1", "28.0 to 36.7", "24.3 to 33.7"], "rev-vdW-DF2": ["35.0 to 43.6", "29.3 to 38.7", "25.3 to 35.3"], "optB88-vdW": ["0.0 to 37.8", "24.1 to 34.0", "21.0 to 31.4"], "spread": [35.0, 5.2, 4.3]}, "at_250_C": "By r²SCAN+rVV10, on Ru(0001) the precursor binds by 3.2 eV and stays, and is assumed to be taken up at every collision, which is an upper limit, as any barrier on its way in is left out. On Ru(0001) its bound state already has a bond far longer than in the gas, and so is partly reacted. On fluorinated Al₂O₃ the precursor is taken up by reacting (Ru(EtCp)₂ → Ru(EtCp)* + EtCp*), at under 10^-10 s⁻¹. On fluorinated Al₂O₃ that reaction may have an easier way than the one that is given, so the rate may be too low. Its calculated uptake is at least tenfold faster on Ru(0001) by all 3 methods."}}